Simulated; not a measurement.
{"formula": "Cs2AgF4", "space_group": "Cmce", "property": "relaxed structure and ground state", "method": {"name": "AM05", "program": "VASP 6.6.1", "in_general": "The crystal is relaxed with density functional theory in VASP, a plane-wave PAW code, using AM05, a GGA functional, with spin. DFT starts from a learned potential's guess (PET-MAD or PET-OMat) where that lies near the starting structure, and from the starting structure too where the guess goes far. A few collinear magnetic orders are tried wherever a moment survives, and the relaxation keeps the starting symmetry unless such an order lowers it. All this is at 0 K, for perfectly ordered crystals, without zero-point energy, spin–orbit coupling, a Hubbard U or long-range dispersion forces. VASP gives the energies, forces and stresses, and our own optimiser moves the atoms and the cell, with the stress corrected for the finite cutoff.", "caveats": ["An early structure has it in I4/mmm. This is the accepted orthorhombic one, with long and short Ag–F bonds in each layer."]}, "values": {"volume_Å3_per_atom": 21.8, "density_g_per_cm3": 4.89, "band_gap_eV": 0.23, "least_direct_gap_eV": 1.12, "magnetic_order": "ferromagnetic", "net_spin_moment_μB_per_formula_unit": 1.0, "largest_atomic_spin_moment_μB": 0.52}, "structure": {"cell": {"a": 14.274, "b": 6.54, "c": 6.539}, "sites": [["Cs", "8d", 0.3589, 0, 0], ["Ag", "4a", 0, 0, 0], ["F", "8d", 0.1492, 0, 0], ["F", "8f", 0, 0.2278, 0.2278]], "relaxed_in": "AM05", "starting_structure": "a calculated one from the Materials Project", "before_relaxation": {"space_group": "Cmce", "cell": {"a": 14.291, "b": 6.435, "c": 6.434}, "sites": [["Cs", "8d", 0.3566, 0, 0], ["Ag", "4a", 0, 0, 0], ["F", "8d", 0.1494, 0, 0], ["F", "8f", 0, 0.2325, 0.2307]]}}, "notes_on_the_results": {"notes": ["Relaxed Cs₂AgF₄: space group Cmce, 14 atoms in the primitive cell, 21.80 Å³ per atom, 4.89 g/cm³", "Neighbours: Cs has 9 F (1 at 2.99, 4 at 3.07 and 4 at 3.27 Å). Ag has 6 F (2 at 2.11, 2 at 2.13 and 2 at 2.52 Å) [AgF₆ octahedron, uneven bonds]. F1 has 1 Ag at 2.13 Å and 5 Cs (1 at 2.99 and 4 at 3.27 Å). F2 has 2 Ag at 2.11 and 2.52 Å (180° apart) and 4 Cs at 3.07 Å. The shortest Cs–Ag distance is 3.84 Å.", "DFT ends in this structure both from the starting structure and from a learned potential's guess.", "Elemental F couldn't be calculated in AM05, so there is no formation energy.", "Magnetism: undecided, since the lowest states are too close to rank with confidence. One has opposed spins and no net moment, and the results here are for another, which is ferromagnetic, with a net moment of 1.00 μB per formula unit (μ₀M = 0.076 T). The pairs that F bridges at over 140° are Ag–F–Ag at 4.62 Å (180°). The moments within atomic spheres, whose radii are about 0.4 of each atom's shortest bond and so grow with it, are Ag 0.52, F1 0.11, F2 0.12 μB.", "No state is clearly lower than this one, of those found from nine collinear starts. On the structure relaxed from parallel spins, rougher runs with fewer k-points give the states these energies in meV per Ag, by the share of Ag–Ag pairs that are opposed: half at 4.62 Å, half at 6.54 Å and all at 7.85 Å, −6.2; none at 4.62 Å, none at 6.54 Å and all at 7.85 Å, −4.9; half at 4.62 Å, half at 6.54 Å and none at 7.85 Å, −2.4; half at 4.62 Å, half at 6.54 Å and half at 7.85 Å, −0.7; parallel, 0; all at 4.62 Å, none at 6.54 Å and all at 7.85 Å, +12.6. With the full k-points, and relaxed only where that promised a gain, the best other state lies 2.4 meV per Ag lower. That is within these runs' error, and here parallel spins are shown. The gap depends on the order: in AM05 and on the same k-points, the other state, with opposed spins and no net moment, has a gap that is 0.26 eV wider. The list leaves out further states, from +14.5 up.", "Band gap (AM05): 0.23 eV, from the top of the valence bands at Γ in the majority spin to the bottom of the conduction bands at the zone-boundary point k = (1, 0, 0.5) in the other. The least direct gap within one spin is 1.12 eV, at a point near k = (0, 0.2, 0.24). Here k is in the reciprocal axes of the conventional cell."]}, "run_times": {"this_calculation": ["VASP, AM05 single point, 11 runs (14 atoms): from 45 s (16 k-points, spin-polarised, light settings) to 4.8 min (192 k-points, spin-polarised) on 16 vCPUs, summing to 23 min.", "VASP, AM05 single point, 10 runs (28 atoms, spin-polarised): from 2.2 min (24 k-points, light settings) to 13 min (48 k-points) on 32 vCPUs, summing to 59 min.", "The learned potential PET-OMat, finite-difference Hessian to precondition DFT's relaxation, 2 runs (14 atoms): 11 s each on 4 vCPUs (AMD EPYC).", "VASP, AM05 relaxation, 2 runs (14 atoms, spin-polarised): 5.8 min (36 k-points, 3 steps) and 21 min (72 k-points, 7 steps) on 16 vCPUs (AMD EPYC).", "VASP, AM05 single point with band energies (14 atoms, 96 k-points, bands at 194 k-points, spin-polarised): 15 min on 16 vCPUs (AMD EPYC).", "Together these used 49 vCPU-hours."]}}